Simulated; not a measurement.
{"formula": "Y2BiFeO7", "space_group": "Imma", "property": "band gap and magnetic moments under pressure", "method": {"name": "r²SCAN+U (U = 2.5 eV on Fe), from cells of slightly less and more volume with the shape and atoms relaxed, at 0 K", "program": "dft", "known_error": "In our tests of r²SCAN on nine mostly stiff crystals without moments, the gap's dE/d ln V was on average 1.0 eV from the measured one and its dE/dP 7 meV per GPa, though a soft crystal's error per GPa can be many times that, and those tests say nothing of a magnet's slopes."}, "notes": ["The slopes leave out spin–orbit coupling, which can change them.", "The remaining notes are on the crystal's structure and ground state.", "In our tests on oxides, the gap in r²SCAN with a U missed measured ones by 0.5 eV on average, and was about as often too wide as too narrow.", "r²SCAN+U can choose the wrong magnetic order, or give one to a crystal that really has none."], "values": {"gap_slope_with_pressure_meV_per_GPa": 13.3, "gap_slope_with_log_volume_eV": -2.27, "least_direct_gap_slope_with_log_volume_eV": -2.75, "log_moment_slope_with_log_volume": 0.02, "hydrostatic_bulk_modulus_GPa": 171}, "structure": {"cell": {"a": 7.291, "b": 7.432, "c": 10.373}, "sites": [["Y", "4a", 0, 0, 0], ["Y", "4c", 0.25, 0.25, 0.25], ["Bi", "4b", 0, 0, 0.5], ["Fe", "4d", 0.25, 0.25, 0.75], ["O", "4e", 0, 0.25, 0.1243], ["O", "4e", 0, 0.25, 0.4034], ["O", "4e", 0, 0.25, 0.8293], ["O", "16j", 0.2165, 0.0379, 0.6265]], "relaxed_in": "r²SCAN+U (U = 2.5 eV on Fe)", "starting_structure": "a guess, made by putting other elements into another crystal's structure, and relaxing or resizing it with learned potentials"}, "ground_state": {"method": "r²SCAN+U", "program": "dft", "energy_above_hull_meV_per_atom": 20, "band_gap_eV": 1.09, "band_gap_with_spin_orbit_eV": 1.12, "magnetic_order": "antiferromagnetic"}, "notes_on_the_results": {"notes": ["With 2% less and more volume (steps of 0.02 in ln V), and the shape and atoms relaxed, in the same magnetic order, the pressure changes by +3.58 and −3.28 GPa, which is a bulk modulus of 171 GPa. Each 1% of volume changes a by 0.28%, b by 0.38% and c by 0.34%.", "The r²SCAN+U gap changes by +45 meV when squeezed and by −46 meV when stretched, so dE/d ln V is −2.27 eV and dE/dP is 13.3 meV per GPa.", "The least direct gap changes by +54 meV when squeezed and by −56 meV when stretched, so its dE/d ln V is −2.75 eV and its dE/dP is 16.1 meV per GPa.", "The integral of the spin density's size, which is 0.43 μB per atom, changes by −0.05% when squeezed and by +0.05% when stretched, so d ln m/d ln V is 0.02."]}, "run_times": {"this_property": ["r²SCAN+U relaxation in a fixed cell, 6 runs (22 atoms, 5×5×5 k-mesh, spin-polarised): from 23 s (1 step) to 54 s (4 steps) on 16 vCPUs (AMD EPYC), summing to 3.8 min.", "r²SCAN+U single point with band energies, 3 runs (22 atoms, 5×5×5 k-mesh, bands at 27 k-points, spin-polarised): 19 to 25 s each on 16 vCPUs (AMD EPYC), summing to 64 s.", "Together these used 78 vCPU-minutes."]}}